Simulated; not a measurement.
{"series": "On amorphous HfO₂ with 6.7 F per nm², one Hf atom takes one C₂H₅ after another", "what_changes": "their number", "about": "These values are gathered from the members' own records, and the series may have further members that aren't given here. A pair of members is compared in the methods that have both. The methods disagree on it if two put it in opposite orders, each by more than any stated margin, and it's otherwise too close to tell if one is within that margin. Signs are counted likewise. A percentage is null where the mean size is within the margin. Agreement between methods doesn't show that they're right.", "quantities": [{"quantity": "the energy to take up the last ligand from its acid, in eV", "methods_and_checks": ["A model of a step in thermal atomic layer etching. Materials and reagents are varied systematically, so this pair needn't be a known or workable etch. Each value is the energy of its equation's right side less the left, so a large positive one is a very unfavourable step. What isn't in square brackets is a gas. Each gas is the one written molecule, though some would condense or form dimers, as those of Al and Ga do strongly. Plane-wave PAW DFT, with no zero-point terms. Learned potentials proposed the structures, r²SCAN+rVV10 converged them, and any other method is a single point on those. RPBE has no dispersion term, so can put a state that dispersion binds, as it does a large adsorbed molecule, far too high. This sort missed our check against the temperatures at which chlorosilanes and TiCl₄ begin to etch fluoride powders, which tests only an order. Over 17 cases, the energy of an atom's whole removal from one flat face in r²SCAN+rVV10 put 28 of 38 like pairs (74%) in the measured order, where the mark was 75% and chance gives 50%. Those cases rest on seven slabs, and no other ligand or sort of surface was tested. With two or more ligands on the atom, one search alone can miss a far lower form. "], "members": [{"member": "1", "note": "[surface] + C₂H₆ → [Hf with 1 C₂H₅] + HF. It starts from a rebuilt surface, 0.21 eV below the prepared one in r²SCAN+rVV10, in which the Hf atom has 5 F and 1 O as neighbours. An O and an F beside that atom have traded sites. The whole face can rebuild to a lower form. Its own record lists a doubt.", "r²SCAN+rVV10": 2.41, "HSE06-D3(BJ)": 2.26, "rev-vdW-DF2": 2.35, "RPBE": 2.48, "ωB97M-V": 2.34}, {"member": "2", "note": "[Hf with 1 C₂H₅] + C₂H₆ → [Hf with 2 C₂H₅] + HF. It starts from a rebuilt surface, 0.21 eV below the prepared one in r²SCAN+rVV10, in which the Hf atom has 5 F and 1 O as neighbours. An O and an F beside that atom have traded sites. With 2 C₂H₅, 1 of the surface's own O has changed site. That state's energy includes this, on which the methods can differ much. By a learned potential, the surface with 2 C₂H₅ on its Hf atom and 2 F fewer is metastable by about 0.5 eV. The whole face can rebuild to a lower form. Its own record lists a doubt.", "r²SCAN+rVV10": 2.87, "HSE06-D3(BJ)": 2.78, "rev-vdW-DF2": 2.8, "RPBE": 3.48, "ωB97M-V": 2.77}, {"member": "3", "note": "[Hf with 2 C₂H₅] + C₂H₆ → [Hf with 3 C₂H₅] + HF. It starts from a rebuilt surface, 0.21 eV below the prepared one in r²SCAN+rVV10, in which the Hf atom has 5 F and 1 O as neighbours. An O and an F beside that atom have traded sites. With 2 C₂H₅, 1 of the surface's own O has changed site. That state's energy includes this, on which the methods can differ much. With 3 C₂H₅, a ligand is mainly bonded to a neighbouring Hf atom. By a learned potential, the surface with 3 C₂H₅ on its Hf atom and 3 F fewer is metastable by about 0.5 eV. The whole face can rebuild to a lower form. Its own record lists a doubt.", "r²SCAN+rVV10": 2.73, "HSE06-D3(BJ)": 2.46, "rev-vdW-DF2": 2.66, "RPBE": 2.95, "ωB97M-V": 2.64}, {"member": "4", "note": "[Hf with 3 C₂H₅] + C₂H₆ → [Hf with 4 C₂H₅] + HF. It starts from a rebuilt surface, 0.21 eV below the prepared one in r²SCAN+rVV10, in which the Hf atom has 5 F and 1 O as neighbours. An O and an F beside that atom have traded sites. With 3 C₂H₅, a ligand is mainly bonded to a neighbouring Hf atom. With 4 C₂H₅, a ligand is mainly bonded to a neighbouring Hf atom. By a learned potential, the surface with 3 C₂H₅ on its Hf atom and 3 F fewer is metastable by about 0.5 eV. The whole face can rebuild to a lower form. Its own record lists a doubt.", "r²SCAN+rVV10": 3.06, "HSE06-D3(BJ)": 2.84, "rev-vdW-DF2": 2.94, "RPBE": 3.36, "ωB97M-V": 2.96}], "agreement": {"margin": 0.03, "all methods but RPBE": {"on_each_member's_sign": {"agree": 4, "disagree": 0}, "on_each_pair's_order": {"agree": 6, "disagree": 0}}, "all methods": {"on_each_member's_sign": {"agree": 4, "disagree": 0}, "on_each_pair's_order": {"agree": 5, "disagree": 1}}, "HSE06-D3(BJ) against r²SCAN+rVV10": {"on_each_member's_sign": {"agree": 4, "disagree": 0}, "on_each_pair's_order": {"agree": 6, "disagree": 0}, "mean_difference": -0.183, "mean_absolute_difference_as_percent_of_the_mean_size": 6.6, "mean_absolute_difference_in_changes_between_members_as_percent_of_their_mean_size": 29.2}, "rev-vdW-DF2 against r²SCAN+rVV10": {"on_each_member's_sign": {"agree": 4, "disagree": 0}, "on_each_pair's_order": {"agree": 6, "disagree": 0}, "mean_difference": -0.08, "mean_absolute_difference_as_percent_of_the_mean_size": 2.9, "mean_absolute_difference_in_changes_between_members_as_percent_of_their_mean_size": 8.6}, "ωB97M-V against r²SCAN+rVV10": {"on_each_member's_sign": {"agree": 4, "disagree": 0}, "on_each_pair's_order": {"agree": 6, "disagree": 0}, "mean_difference": -0.09, "mean_absolute_difference_as_percent_of_the_mean_size": 3.3, "mean_absolute_difference_in_changes_between_members_as_percent_of_their_mean_size": 4.8}, "RPBE against r²SCAN+rVV10": {"on_each_member's_sign": {"agree": 4, "disagree": 0}, "on_each_pair's_order": {"agree": 5, "disagree": 1}, "mean_difference": 0.3, "mean_absolute_difference_as_percent_of_the_mean_size": 10.8, "mean_absolute_difference_in_changes_between_members_as_percent_of_their_mean_size": 81.3}}}, {"quantity": "the energy for the atom to leave with its ligands, in eV", "methods_and_checks": ["A model of a step in thermal atomic layer etching. Materials and reagents are varied systematically, so this pair needn't be a known or workable etch. Each value is the energy of its equation's right side less the left, so a large positive one is a very unfavourable step. What isn't in square brackets is a gas. Each gas is the one written molecule, though some would condense or form dimers, as those of Al and Ga do strongly. Plane-wave PAW DFT, with no zero-point terms. Learned potentials proposed the structures, r²SCAN+rVV10 converged them, and any other method is a single point on those. RPBE has no dispersion term, so can put a state that dispersion binds, as it does a large adsorbed molecule, far too high. This sort missed our check against the temperatures at which chlorosilanes and TiCl₄ begin to etch fluoride powders, which tests only an order. Over 17 cases, the energy of an atom's whole removal from one flat face in r²SCAN+rVV10 put 28 of 38 like pairs (74%) in the measured order, where the mark was 75% and chance gives 50%. Those cases rest on seven slabs, and no other ligand or sort of surface was tested. With two or more ligands on the atom, one search alone can miss a far lower form. "], "members": [{"member": "1", "note": "[Hf with 1 C₂H₅] → [vacancy] + HfF₃(C₂H₅). It starts from a rebuilt surface, 0.21 eV below the prepared one in r²SCAN+rVV10, in which the Hf atom has 5 F and 1 O as neighbours. An O and an F beside that atom have traded sites. Around the vacancy, 1 of the surface's own O has changed site. That state's energy includes this, on which the methods can differ much. The whole face can rebuild to a lower form. Its own record lists a doubt.", "r²SCAN+rVV10": 4.47, "HSE06-D3(BJ)": 4.24, "rev-vdW-DF2": 3.56, "RPBE": 1.8, "ωB97M-V": 4.62}, {"member": "2", "note": "[Hf with 2 C₂H₅] → [vacancy] + HfF₂(C₂H₅)₂. It starts from a rebuilt surface, 0.21 eV below the prepared one in r²SCAN+rVV10, in which the Hf atom has 5 F and 1 O as neighbours. An O and an F beside that atom have traded sites. With 2 C₂H₅, 1 of the surface's own O has changed site. That state's energy includes this, on which the methods can differ much. Around the vacancy, 1 of the surface's own O has changed site. That state's energy includes this, on which the methods can differ much. By a learned potential, the surface with 2 C₂H₅ on its Hf atom and 2 F fewer is metastable by about 0.5 eV. The whole face can rebuild to a lower form. Its own record lists a doubt.", "r²SCAN+rVV10": 4.1, "HSE06-D3(BJ)": 3.85, "rev-vdW-DF2": 3.2, "RPBE": 0.83, "ωB97M-V": 4.3}, {"member": "3", "note": "[Hf with 3 C₂H₅] → [vacancy] + HfF(C₂H₅)₃. It starts from a rebuilt surface, 0.21 eV below the prepared one in r²SCAN+rVV10, in which the Hf atom has 5 F and 1 O as neighbours. An O and an F beside that atom have traded sites. With 3 C₂H₅, a ligand is mainly bonded to a neighbouring Hf atom. Around the vacancy, 1 of the surface's own O has changed site. That state's energy includes this, on which the methods can differ much. By a learned potential, the surface with 3 C₂H₅ on its Hf atom and 3 F fewer is metastable by about 0.5 eV. The whole face can rebuild to a lower form. Its own record lists a doubt.", "r²SCAN+rVV10": 3.98, "HSE06-D3(BJ)": 3.9, "rev-vdW-DF2": 3.1, "RPBE": 0.53, "ωB97M-V": 4.23}, {"member": "4", "note": "[Hf with 4 C₂H₅] → [vacancy] + Hf(C₂H₅)₄. It starts from a rebuilt surface, 0.21 eV below the prepared one in r²SCAN+rVV10, in which the Hf atom has 5 F and 1 O as neighbours. An O and an F beside that atom have traded sites. With 4 C₂H₅, a ligand is mainly bonded to a neighbouring Hf atom. Around the vacancy, 1 of the surface's own O has changed site. That state's energy includes this, on which the methods can differ much. By a learned potential, the surface with 4 C₂H₅ on its Hf atom and 4 F fewer is metastable by about 0.3 eV. The whole face can rebuild to a lower form. Its own record lists a doubt.", "r²SCAN+rVV10": 3.6, "HSE06-D3(BJ)": 3.61, "rev-vdW-DF2": 2.77, "RPBE": -0.16, "ωB97M-V": 3.9}], "agreement": {"margin": 0.03, "all methods but RPBE": {"on_each_member's_sign": {"agree": 4, "disagree": 0}, "on_each_pair's_order": {"agree": 5, "disagree": 1}}, "all methods": {"on_each_member's_sign": {"agree": 3, "disagree": 1}, "on_each_pair's_order": {"agree": 5, "disagree": 1}}, "HSE06-D3(BJ) against r²SCAN+rVV10": {"on_each_member's_sign": {"agree": 4, "disagree": 0}, "on_each_pair's_order": {"agree": 5, "disagree": 1}, "mean_difference": -0.137, "mean_absolute_difference_as_percent_of_the_mean_size": 3.5, "mean_absolute_difference_in_changes_between_members_as_percent_of_their_mean_size": 34.1}, "rev-vdW-DF2 against r²SCAN+rVV10": {"on_each_member's_sign": {"agree": 4, "disagree": 0}, "on_each_pair's_order": {"agree": 6, "disagree": 0}, "mean_difference": -0.88, "mean_absolute_difference_as_percent_of_the_mean_size": 21.8, "mean_absolute_difference_in_changes_between_members_as_percent_of_their_mean_size": 9.5}, "ωB97M-V against r²SCAN+rVV10": {"on_each_member's_sign": {"agree": 4, "disagree": 0}, "on_each_pair's_order": {"agree": 6, "disagree": 0}, "mean_difference": 0.225, "mean_absolute_difference_as_percent_of_the_mean_size": 5.6, "mean_absolute_difference_in_changes_between_members_as_percent_of_their_mean_size": 18.3}, "RPBE against r²SCAN+rVV10": {"on_each_member's_sign": {"agree": 3, "disagree": 1}, "on_each_pair's_order": {"agree": 6, "disagree": 0}, "mean_difference": -3.29, "mean_absolute_difference_as_percent_of_the_mean_size": 81.4, "mean_absolute_difference_in_changes_between_members_as_percent_of_their_mean_size": 126.4}}}, {"quantity": "the energy of the whole removal from this site, in eV", "methods_and_checks": ["A model of a step in thermal atomic layer etching. Materials and reagents are varied systematically, so this pair needn't be a known or workable etch. Each value is the energy of its equation's right side less the left, so a large positive one is a very unfavourable step. What isn't in square brackets is a gas. Each gas is the one written molecule, though some would condense or form dimers, as those of Al and Ga do strongly. Plane-wave PAW DFT, with no zero-point terms. Learned potentials proposed the structures, r²SCAN+rVV10 converged them, and any other method is a single point on those. RPBE has no dispersion term, so can put a state that dispersion binds, as it does a large adsorbed molecule, far too high. This sort missed our check against the temperatures at which chlorosilanes and TiCl₄ begin to etch fluoride powders, which tests only an order. Over 17 cases, the energy of an atom's whole removal from one flat face in r²SCAN+rVV10 put 28 of 38 like pairs (74%) in the measured order, where the mark was 75% and chance gives 50%. Those cases rest on seven slabs, and no other ligand or sort of surface was tested. With two or more ligands on the atom, one search alone can miss a far lower form. "], "members": [{"member": "1", "note": "[surface] + C₂H₆ → [vacancy] + HfF₃(C₂H₅) + HF. It starts from a rebuilt surface, 0.21 eV below the prepared one in r²SCAN+rVV10, in which the Hf atom has 5 F and 1 O as neighbours. An O and an F beside that atom have traded sites. Around the vacancy, 1 of the surface's own O has changed site. That state's energy includes this, on which the methods can differ much. The whole face can rebuild to a lower form. Its own record lists a doubt.", "r²SCAN+rVV10": 6.88, "HSE06-D3(BJ)": 6.5, "rev-vdW-DF2": 5.9, "RPBE": 4.28, "ωB97M-V": 6.96}, {"member": "2", "note": "[surface] + 2 C₂H₆ → [vacancy] + HfF₂(C₂H₅)₂ + 2 HF. It starts from a rebuilt surface, 0.21 eV below the prepared one in r²SCAN+rVV10, in which the Hf atom has 5 F and 1 O as neighbours. An O and an F beside that atom have traded sites. Around the vacancy, 1 of the surface's own O has changed site. That state's energy includes this, on which the methods can differ much. The whole face can rebuild to a lower form. Its own record lists a doubt.", "r²SCAN+rVV10": 9.38, "HSE06-D3(BJ)": 8.89, "rev-vdW-DF2": 8.35, "RPBE": 6.8, "ωB97M-V": 9.41}, {"member": "3", "note": "[surface] + 3 C₂H₆ → [vacancy] + HfF(C₂H₅)₃ + 3 HF. It starts from a rebuilt surface, 0.21 eV below the prepared one in r²SCAN+rVV10, in which the Hf atom has 5 F and 1 O as neighbours. An O and an F beside that atom have traded sites. Around the vacancy, 1 of the surface's own O has changed site. That state's energy includes this, on which the methods can differ much. The whole face can rebuild to a lower form. Its own record lists a doubt.", "r²SCAN+rVV10": 12.0, "HSE06-D3(BJ)": 11.4, "rev-vdW-DF2": 10.92, "RPBE": 9.44, "ωB97M-V": 11.98}, {"member": "4", "note": "[surface] + 4 C₂H₆ → [vacancy] + Hf(C₂H₅)₄ + 4 HF. It starts from a rebuilt surface, 0.21 eV below the prepared one in r²SCAN+rVV10, in which the Hf atom has 5 F and 1 O as neighbours. An O and an F beside that atom have traded sites. Around the vacancy, 1 of the surface's own O has changed site. That state's energy includes this, on which the methods can differ much. The whole face can rebuild to a lower form. Its own record lists a doubt.", "r²SCAN+rVV10": 14.68, "HSE06-D3(BJ)": 13.95, "rev-vdW-DF2": 13.53, "RPBE": 12.11, "ωB97M-V": 14.61}], "agreement": {"margin": 0.03, "all methods but RPBE": {"on_each_member's_sign": {"agree": 4, "disagree": 0}, "on_each_pair's_order": {"agree": 6, "disagree": 0}}, "all methods": {"on_each_member's_sign": {"agree": 4, "disagree": 0}, "on_each_pair's_order": {"agree": 6, "disagree": 0}}, "HSE06-D3(BJ) against r²SCAN+rVV10": {"on_each_member's_sign": {"agree": 4, "disagree": 0}, "on_each_pair's_order": {"agree": 6, "disagree": 0}, "mean_difference": -0.55, "mean_absolute_difference_as_percent_of_the_mean_size": 5.1, "mean_absolute_difference_in_changes_between_members_as_percent_of_their_mean_size": 4.5}, "rev-vdW-DF2 against r²SCAN+rVV10": {"on_each_member's_sign": {"agree": 4, "disagree": 0}, "on_each_pair's_order": {"agree": 6, "disagree": 0}, "mean_difference": -1.06, "mean_absolute_difference_as_percent_of_the_mean_size": 9.9, "mean_absolute_difference_in_changes_between_members_as_percent_of_their_mean_size": 2.2}, "ωB97M-V against r²SCAN+rVV10": {"on_each_member's_sign": {"agree": 4, "disagree": 0}, "on_each_pair's_order": {"agree": 6, "disagree": 0}, "mean_difference": 0.005, "mean_absolute_difference_as_percent_of_the_mean_size": 0.5, "mean_absolute_difference_in_changes_between_members_as_percent_of_their_mean_size": 1.9}, "RPBE against r²SCAN+rVV10": {"on_each_member's_sign": {"agree": 4, "disagree": 0}, "on_each_pair's_order": {"agree": 6, "disagree": 0}, "mean_difference": -2.58, "mean_absolute_difference_as_percent_of_the_mean_size": 24.0, "mean_absolute_difference_in_changes_between_members_as_percent_of_their_mean_size": 0.5}}}, {"quantity": "the energy to take up the last ligand from another reagent, in eV", "methods_and_checks": ["A model of a step in thermal atomic layer etching. Materials and reagents are varied systematically, so this pair needn't be a known or workable etch. Each value is the energy of its equation's right side less the left, so a large positive one is a very unfavourable step. What isn't in square brackets is a gas. Each gas is the one written molecule, though some would condense or form dimers, as those of Al and Ga do strongly. Plane-wave PAW DFT, with no zero-point terms. Learned potentials proposed the structures, r²SCAN+rVV10 converged them, and any other method is a single point on those. RPBE has no dispersion term, so can put a state that dispersion binds, as it does a large adsorbed molecule, far too high. This sort missed our check against the temperatures at which chlorosilanes and TiCl₄ begin to etch fluoride powders, which tests only an order. Over 17 cases, the energy of an atom's whole removal from one flat face in r²SCAN+rVV10 put 28 of 38 like pairs (74%) in the measured order, where the mark was 75% and chance gives 50%. Those cases rest on seven slabs, and no other ligand or sort of surface was tested. With two or more ligands on the atom, one search alone can miss a far lower form. "], "members": [{"member": "1", "note": "[surface] + Zn(C₂H₅)₂ → [Hf with 1 C₂H₅] + ZnF(C₂H₅). It starts from a rebuilt surface, 0.21 eV below the prepared one in r²SCAN+rVV10, in which the Hf atom has 5 F and 1 O as neighbours. An O and an F beside that atom have traded sites. The whole face can rebuild to a lower form. Its own record lists a doubt.", "r²SCAN+rVV10": 1.09, "HSE06-D3(BJ)": 1.04, "rev-vdW-DF2": 1.08, "RPBE": 1.2, "ωB97M-V": 1.07}, {"member": "2", "note": "[Hf with 1 C₂H₅] + Zn(C₂H₅)₂ → [Hf with 2 C₂H₅] + ZnF(C₂H₅). It starts from a rebuilt surface, 0.21 eV below the prepared one in r²SCAN+rVV10, in which the Hf atom has 5 F and 1 O as neighbours. An O and an F beside that atom have traded sites. With 2 C₂H₅, 1 of the surface's own O has changed site. That state's energy includes this, on which the methods can differ much. By a learned potential, the surface with 2 C₂H₅ on its Hf atom and 2 F fewer is metastable by about 0.5 eV. The whole face can rebuild to a lower form. Its own record lists a doubt.", "r²SCAN+rVV10": 1.56, "HSE06-D3(BJ)": 1.56, "rev-vdW-DF2": 1.54, "RPBE": 2.2, "ωB97M-V": 1.51}, {"member": "3", "note": "[Hf with 2 C₂H₅] + Zn(C₂H₅)₂ → [Hf with 3 C₂H₅] + ZnF(C₂H₅). It starts from a rebuilt surface, 0.21 eV below the prepared one in r²SCAN+rVV10, in which the Hf atom has 5 F and 1 O as neighbours. An O and an F beside that atom have traded sites. With 2 C₂H₅, 1 of the surface's own O has changed site. That state's energy includes this, on which the methods can differ much. With 3 C₂H₅, a ligand is mainly bonded to a neighbouring Hf atom. By a learned potential, the surface with 3 C₂H₅ on its Hf atom and 3 F fewer is metastable by about 0.5 eV. The whole face can rebuild to a lower form. Its own record lists a doubt.", "r²SCAN+rVV10": 1.41, "HSE06-D3(BJ)": 1.24, "rev-vdW-DF2": 1.4, "RPBE": 1.67, "ωB97M-V": 1.37}, {"member": "4", "note": "[Hf with 3 C₂H₅] + Zn(C₂H₅)₂ → [Hf with 4 C₂H₅] + ZnF(C₂H₅). It starts from a rebuilt surface, 0.21 eV below the prepared one in r²SCAN+rVV10, in which the Hf atom has 5 F and 1 O as neighbours. An O and an F beside that atom have traded sites. With 3 C₂H₅, a ligand is mainly bonded to a neighbouring Hf atom. With 4 C₂H₅, a ligand is mainly bonded to a neighbouring Hf atom. By a learned potential, the surface with 3 C₂H₅ on its Hf atom and 3 F fewer is metastable by about 0.5 eV. The whole face can rebuild to a lower form. Its own record lists a doubt.", "r²SCAN+rVV10": 1.74, "HSE06-D3(BJ)": 1.62, "rev-vdW-DF2": 1.67, "RPBE": 2.07, "ωB97M-V": 1.7}], "agreement": {"margin": 0.03, "all methods but RPBE": {"on_each_member's_sign": {"agree": 4, "disagree": 0}, "on_each_pair's_order": {"agree": 6, "disagree": 0}}, "all methods": {"on_each_member's_sign": {"agree": 4, "disagree": 0}, "on_each_pair's_order": {"agree": 5, "disagree": 1}}, "HSE06-D3(BJ) against r²SCAN+rVV10": {"on_each_member's_sign": {"agree": 4, "disagree": 0}, "on_each_pair's_order": {"agree": 6, "disagree": 0}, "mean_difference": -0.085, "mean_absolute_difference_as_percent_of_the_mean_size": 5.9, "mean_absolute_difference_in_changes_between_members_as_percent_of_their_mean_size": 27.6}, "rev-vdW-DF2 against r²SCAN+rVV10": {"on_each_member's_sign": {"agree": 4, "disagree": 0}, "on_each_pair's_order": {"agree": 6, "disagree": 0}, "mean_difference": -0.0275, "mean_absolute_difference_as_percent_of_the_mean_size": 1.9, "mean_absolute_difference_in_changes_between_members_as_percent_of_their_mean_size": 9.0}, "ωB97M-V against r²SCAN+rVV10": {"on_each_member's_sign": {"agree": 4, "disagree": 0}, "on_each_pair's_order": {"agree": 6, "disagree": 0}, "mean_difference": -0.0375, "mean_absolute_difference_as_percent_of_the_mean_size": 2.6, "mean_absolute_difference_in_changes_between_members_as_percent_of_their_mean_size": 4.3}, "RPBE against r²SCAN+rVV10": {"on_each_member's_sign": {"agree": 4, "disagree": 0}, "on_each_pair's_order": {"agree": 5, "disagree": 1}, "mean_difference": 0.335, "mean_absolute_difference_as_percent_of_the_mean_size": 23.1, "mean_absolute_difference_in_changes_between_members_as_percent_of_their_mean_size": 79.0}}}, {"quantity": "the energy of the whole removal from this site by that reagent, in eV", "methods_and_checks": ["A model of a step in thermal atomic layer etching. Materials and reagents are varied systematically, so this pair needn't be a known or workable etch. Each value is the energy of its equation's right side less the left, so a large positive one is a very unfavourable step. What isn't in square brackets is a gas. Each gas is the one written molecule, though some would condense or form dimers, as those of Al and Ga do strongly. Plane-wave PAW DFT, with no zero-point terms. Learned potentials proposed the structures, r²SCAN+rVV10 converged them, and any other method is a single point on those. RPBE has no dispersion term, so can put a state that dispersion binds, as it does a large adsorbed molecule, far too high. This sort missed our check against the temperatures at which chlorosilanes and TiCl₄ begin to etch fluoride powders, which tests only an order. Over 17 cases, the energy of an atom's whole removal from one flat face in r²SCAN+rVV10 put 28 of 38 like pairs (74%) in the measured order, where the mark was 75% and chance gives 50%. Those cases rest on seven slabs, and no other ligand or sort of surface was tested. With two or more ligands on the atom, one search alone can miss a far lower form. "], "members": [{"member": "1", "note": "[surface] + Zn(C₂H₅)₂ → [vacancy] + HfF₃(C₂H₅) + ZnF(C₂H₅). It starts from a rebuilt surface, 0.21 eV below the prepared one in r²SCAN+rVV10, in which the Hf atom has 5 F and 1 O as neighbours. An O and an F beside that atom have traded sites. Around the vacancy, 1 of the surface's own O has changed site. That state's energy includes this, on which the methods can differ much. The whole face can rebuild to a lower form. Its own record lists a doubt.", "r²SCAN+rVV10": 5.56, "HSE06-D3(BJ)": 5.28, "rev-vdW-DF2": 4.64, "RPBE": 3.0, "ωB97M-V": 5.7}, {"member": "2", "note": "[surface] + 2 Zn(C₂H₅)₂ → [vacancy] + HfF₂(C₂H₅)₂ + 2 ZnF(C₂H₅). It starts from a rebuilt surface, 0.21 eV below the prepared one in r²SCAN+rVV10, in which the Hf atom has 5 F and 1 O as neighbours. An O and an F beside that atom have traded sites. Around the vacancy, 1 of the surface's own O has changed site. That state's energy includes this, on which the methods can differ much. The whole face can rebuild to a lower form. Its own record lists a doubt.", "r²SCAN+rVV10": 6.75, "HSE06-D3(BJ)": 6.45, "rev-vdW-DF2": 5.81, "RPBE": 4.23, "ωB97M-V": 6.88}, {"member": "3", "note": "[surface] + 3 Zn(C₂H₅)₂ → [vacancy] + HfF(C₂H₅)₃ + 3 ZnF(C₂H₅). It starts from a rebuilt surface, 0.21 eV below the prepared one in r²SCAN+rVV10, in which the Hf atom has 5 F and 1 O as neighbours. An O and an F beside that atom have traded sites. Around the vacancy, 1 of the surface's own O has changed site. That state's energy includes this, on which the methods can differ much. The whole face can rebuild to a lower form. Its own record lists a doubt.", "r²SCAN+rVV10": 8.04, "HSE06-D3(BJ)": 7.75, "rev-vdW-DF2": 7.12, "RPBE": 5.6, "ωB97M-V": 8.19}, {"member": "4", "note": "[surface] + 4 Zn(C₂H₅)₂ → [vacancy] + Hf(C₂H₅)₄ + 4 ZnF(C₂H₅). It starts from a rebuilt surface, 0.21 eV below the prepared one in r²SCAN+rVV10, in which the Hf atom has 5 F and 1 O as neighbours. An O and an F beside that atom have traded sites. Around the vacancy, 1 of the surface's own O has changed site. That state's energy includes this, on which the methods can differ much. The whole face can rebuild to a lower form. Its own record lists a doubt.", "r²SCAN+rVV10": 9.4, "HSE06-D3(BJ)": 9.08, "rev-vdW-DF2": 8.46, "RPBE": 6.98, "ωB97M-V": 9.56}], "agreement": {"margin": 0.03, "all methods but RPBE": {"on_each_member's_sign": {"agree": 4, "disagree": 0}, "on_each_pair's_order": {"agree": 6, "disagree": 0}}, "all methods": {"on_each_member's_sign": {"agree": 4, "disagree": 0}, "on_each_pair's_order": {"agree": 6, "disagree": 0}}, "HSE06-D3(BJ) against r²SCAN+rVV10": {"on_each_member's_sign": {"agree": 4, "disagree": 0}, "on_each_pair's_order": {"agree": 6, "disagree": 0}, "mean_difference": -0.297, "mean_absolute_difference_as_percent_of_the_mean_size": 4.0, "mean_absolute_difference_in_changes_between_members_as_percent_of_their_mean_size": 1.0}, "rev-vdW-DF2 against r²SCAN+rVV10": {"on_each_member's_sign": {"agree": 4, "disagree": 0}, "on_each_pair's_order": {"agree": 6, "disagree": 0}, "mean_difference": -0.93, "mean_absolute_difference_as_percent_of_the_mean_size": 12.5, "mean_absolute_difference_in_changes_between_members_as_percent_of_their_mean_size": 0.6}, "ωB97M-V against r²SCAN+rVV10": {"on_each_member's_sign": {"agree": 4, "disagree": 0}, "on_each_pair's_order": {"agree": 6, "disagree": 0}, "mean_difference": 0.145, "mean_absolute_difference_as_percent_of_the_mean_size": 1.9, "mean_absolute_difference_in_changes_between_members_as_percent_of_their_mean_size": 0.8}, "RPBE against r²SCAN+rVV10": {"on_each_member's_sign": {"agree": 4, "disagree": 0}, "on_each_pair's_order": {"agree": 6, "disagree": 0}, "mean_difference": -2.48, "mean_absolute_difference_as_percent_of_the_mean_size": 33.4, "mean_absolute_difference_in_changes_between_members_as_percent_of_their_mean_size": 3.9}}}]}